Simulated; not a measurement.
{"property": "hyperfine couplings of a paramagnetic defect, as ESR and ENDOR would see them", "host": "α-Al₂O₃", "formula": "Al2O3", "defect": "C on a site of Al next to a vacancy of Al", "symbol": "C_Al–v_Al", "charge": 2, "spin_S": "2", "method": "Every coupling is calculated by DFT, and not measured, in the plane-wave PAW program VASP 6.6.1 (a patched build), with the tensors as in Szász, Hornos, Marsman and Gali (Phys. Rev. B 88, 075202). Each is under its method's name: the screened hybrid HSE06; DD-PBE0, an unscreened hybrid with a share of 1/ε∞ = 0.322 of exact exchange (with ε∞ from r²SCAN in our DFT code); the meta-GGA r²SCAN; or the GGA PBEsol. With less exact exchange a trapped carrier tends to spread further. The cell has 190 sites, on r²SCAN's lattice from our DFT code, with the Γ point alone, a cutoff of 400 eV and the PAW files Al_GW, C and O. The starting structure and the spin came from an earlier search over sites, shapes and spins, in r²SCAN and HSE06 in our DFT code. HSE06 relaxed it at that spin, aiming at forces under 0.05 eV/Å. Each method was then made self-consistent at that one structure and spin, from HSE06's orbitals. The contact term includes VASP's perturbative term for the core's polarisation at C and O, which VASP finds with a GGA's potential in every method. It leaves out the frozen core's polarisation at Al. No zero-field splitting is given, since this method can't give one for spins on heavier atoms or on separate anions. The calculation is scalar-relativistic, with no spin–orbit coupling, and so has no g shift and no orbital term. It has no vibrations either. Nuclear spins, moments and abundances are from EasySpin's table, after Stone (IAEA INDC(NDS)-0658 and 0650).", "lab_check": "For nuclei other than transition-metal guests' own, the method passed its check against 73 measured couplings of 45 centres: HSE06's median error in a coupling's size was 7%, with 65 within 30%. DD-PBE0's was 7%, r²SCAN's 10% and PBEsol's 19%. HSE06's median error in 16 measured quadrupole couplings' sizes was 8%, and 58 of 71 centres had the point group of their source's model. Signs weren't checked, and many of the measured values were read from abstracts or from others' tables. Another 8 measured centres have no finished calculation.", "known_error": "In tests in HSE06 on a few centres, the largest coupling of the atom with the most spin changed by up to 7% in a cell twice as large (5 centres, in SiC, AlN, Si₃N₄ and HfO₂), by up to 3% with a higher cutoff and finer grids (9 centres), and by under 1% when relaxed further (10). In the first two of those tests, weaker couplings changed by up to 11% and 6%. All of those were at the Γ point. For five more centres in smaller cells of InGaZnO₄, In₂O₃ and ZnO, three of them at a mean-value point, the higher cutoff and finer grids changed none by over 4%. In narrower gaps the spin reaches further, and the errors are larger: for Se⁺ in Si, in PBEsol, 512 sites on a mesh changed the nearest Si's coupling by about 20%, and a weaker one by over a factor of two. Each PAW file was tested on a few small radicals or free ions, against all-electron X2C in PySCF in the same functional, with the coupling's operator by our own code. Each isotope below has VASP's error in a for the worst test with s-like spin, and for the worst with pure p or d spin, whose a comes from polarisation alone, where there was such a test. Those errors are percentages of the all-electron HSE06 value, and a positive one lies on the side away from zero. With p or d spin, much of r²SCAN's and PBEsol's difference from HSE06 in a is this error in the core's treatment, so b and the atoms' spins compare the functionals more fairly. The field gradients weren't tested in that way. Quadrupole couplings of B, Zn, Ga, Ge and In may be somewhat off. Searching 61 defects again, with three times the random moves, found a lower state at 7 of their 183 stable charges (4%).", "definitions": "Couplings are for H = S·A·I, with the state's whole spin S, and include the sign of the isotope's magnetic moment. The isotropic part a is the contact term. The axial part b is half of the dipolar principal value of largest size, so an axial tensor has a + 2b along its axis and a − b across it. At g = 2, 28.0 MHz splits a line by 1 mT. Vzz is the electric field gradient's principal value of largest size, and η is |Vxx − Vyy|/|Vzz|. In the methods other than HSE06, b and Vzz are from the principal values whose axes lie nearest to HSE06's. An atom's spin is the net spin, in electrons, of all the space that is nearer to it than to any other atom, so a vacancy's is shared among its neighbours. The parts by angular momentum are those within its PAW sphere, which misses much of a diffuse orbital and can take in some of a neighbour's. Places are in Å from the defect's middle. They and the axes are in the Cartesian frame of the primitive cell below. A small v is a vacancy.", "notes": ["Another state, with Sz = 1, was relaxed too, and in HSE06 lies 0.01 eV above this one, which is too close to tell which is the ground state. That one has opposed spins, and so is a mixture of spin states, whose own energies usually lie further apart.", "The quadrupole coupling of Al may be somewhat too small, through its PAW file."], "structure_in_HSE06": {"in_words": "One Al lies between the sites, with 6 O at 1.89 to 1.94 Å. One C lies between the sites, with 3 O at 1.28 to 1.29 Å. A 6-fold site of Al is empty, 1.86 Å from the Al and 5.19 Å from the C. A 6-fold site of Al is empty, 4.64 Å from the Al and 1.31 Å from the C. A 6-fold site of Al is empty, 1.99 Å from the Al and 1.34 Å from the C. Those two atoms are 3.34 Å apart. A host's atom between the sites, with an empty site beside it, has sometimes just swung aside, with its bonds whole.", "atoms_as_element_x_y_z_spin": ["Al 0.00 0.00 1.62 0.00", "C 0.00 0.00 -1.71 0.00", "O 0.63 1.11 -1.70 0.00", "O 0.64 -1.12 -1.71 0.00", "O -1.29 -0.01 -1.73 0.01", "O -1.64 0.09 2.57 0.01", "O 0.73 -1.49 2.58 0.02", "O 0.94 1.36 2.56 0.01", "O -0.92 -1.37 0.60 0.00", "O -0.72 1.48 0.61 0.00", "O 1.65 -0.12 0.61 0.00", "O 1.75 0.14 -3.91 0.05", "O -0.75 1.26 4.94 0.06", "O -1.03 1.57 -3.90 0.78", "O -0.84 -1.69 -3.91 0.77", "O -0.74 -1.37 4.97 0.81", "O 1.60 0.04 5.00 0.77"]}, "spin_on_all_atoms_by_element": {"HSE06": {"Al": -0.07, "C": 0.0, "O": 4.07}, "DD-PBE0": {"Al": -0.07, "C": 0.0, "O": 4.07}, "r²SCAN": {"Al": -0.07, "C": 0.0, "O": 4.07}, "PBEsol": {"Al": -0.03, "C": 0.0, "O": 4.03}}, "isotopes": {"¹³C": {"I": "1/2", "γ/2π_MHz/T": 10.708, "natural_abundance_percent": 1.07, "tests_on_radicals": {"with s-like spin": {"all_electron_a_in_HSE06_MHz": 288, "VASP's_error_percent": {"HSE06": 1, "r²SCAN": 9, "PBEsol": 5}}, "with pure p spin": {"all_electron_a_in_HSE06_MHz": 83.2, "VASP's_error_percent": {"HSE06": 5, "r²SCAN": 40, "PBEsol": 19}}, "VASP's_error_in_b_in_HSE06_percent": 3}}, "²⁷Al": {"I": "5/2", "γ/2π_MHz/T": 11.103, "Q_barn": 0.1466, "natural_abundance_percent": 100.0, "tests_on_radicals": {"with s-like spin": {"all_electron_a_in_HSE06_MHz": 640, "VASP's_error_percent": {"HSE06": -1, "r²SCAN": -5, "PBEsol": 0}}, "with pure p spin": {"all_electron_a_in_HSE06_MHz": -118, "VASP's_error_percent": {"HSE06": 4, "r²SCAN": 11, "PBEsol": -4}}, "VASP's_error_in_b_in_HSE06_percent": 0}}, "¹⁷O": {"I": "5/2", "γ/2π_MHz/T": -5.774, "Q_barn": -0.0256, "natural_abundance_percent": 0.038, "tests_on_radicals": {"with s-like spin": {"all_electron_a_in_HSE06_MHz": -275, "VASP's_error_percent": {"HSE06": 3, "r²SCAN": 15, "PBEsol": 6}}, "with pure p spin": {"all_electron_a_in_HSE06_MHz": -58.8, "VASP's_error_percent": {"HSE06": 5, "r²SCAN": 69, "PBEsol": 19}}, "VASP's_error_in_b_in_HSE06_percent": 2}}}, "about_the_shells": "No symmetry was imposed on the runs. The approximate point group has those of the crystal's operations that keep the nearby atoms within 0.07 Å (0.2 Å in a flexible network, if its bonds match), and the main spins and their couplings within 15%, in HSE06 or on a mesh if one was run. Spins and tensors are averaged over it, since the supercell and its k-point often have less symmetry than the defect. Where they split like nuclei by more than that, the group found is too low. A shell is the nuclei of one element that lie about as far from the defect's middle and whose principal values match within about 5% of the largest, by symmetry or by chance. Its values are their mean, and its place, neighbours and axis are those of one of them. Only the defect's own atoms, those with the most spin and the most strongly coupled are given, and none that lies nearly as close to the defect's image in the next cell. The values are for one frozen structure, whose spin can be gathered on fewer atoms than ESR finds. A real centre that hops or tunnels between like distortions shows their average, and one on another of the host's sites may differ.", "approximate_point_group": "C1", "shells": [{"nucleus": "¹³C", "count": 1, "role": "the defect's own", "place_Å": "0.00 0.00 -1.71", "from_the_nearest_atom_with_the_most_spin_Å": 6.86, "neighbours": "3 O at 1.28 to 1.29 Å", "spin_on_each_atom": {"HSE06": 0.0, "DD-PBE0": 0.0, "r²SCAN": -0.001, "PBEsol": -0.001}, "isotropic_a_MHz": {"HSE06": 0.01, "DD-PBE0": 0.02, "r²SCAN": -0.02, "PBEsol": -0.08}, "core's_part_of_a_in_HSE06_MHz": 0.0, "axial_b_MHz": {"HSE06": 0.23, "DD-PBE0": 0.24, "r²SCAN": 0.2, "PBEsol": 0.17}, "principal_values_in_HSE06_MHz": [0.47, -0.34, -0.1], "axis_of_b_in_HSE06": "0.30 0.01 0.95"}, {"nucleus": "²⁷Al", "count": 1, "role": "the defect's own", "place_Å": "0.00 0.00 1.62", "from_the_nearest_atom_with_the_most_spin_Å": 3.69, "neighbours": "6 O at 1.89 to 1.94 Å", "spin_on_each_atom": {"HSE06": 0.0, "DD-PBE0": 0.0, "r²SCAN": 0.0, "PBEsol": 0.0}, "isotropic_a_MHz": {"HSE06": -0.18, "DD-PBE0": -0.16, "r²SCAN": -0.28, "PBEsol": -0.33}, "axial_b_MHz": {"HSE06": 0.19, "DD-PBE0": 0.2, "r²SCAN": 0.17, "PBEsol": 0.15}, "principal_values_in_HSE06_MHz": [-0.39, -0.34, 0.2], "axis_of_b_in_HSE06": "0.09 -0.15 0.98", "quadrupole_coupling_eQVzz/h_MHz": {"HSE06": 3.47, "DD-PBE0": 3.5, "r²SCAN": 3.24, "PBEsol": 3.4}, "η_in_HSE06": 0.18}, {"nucleus": "¹⁷O", "count": 2, "role": "the one with the most spin in HSE06", "place_Å": "-0.74 -1.37 4.97", "neighbours": "3 Al at 1.89 to 1.98 Å", "spin_on_each_atom": {"HSE06": 0.786, "DD-PBE0": 0.826, "r²SCAN": 0.703, "PBEsol": 0.593}, "spin_in_its_sphere_in_HSE06": {"s": 0.013, "p": 0.645}, "isotropic_a_MHz": {"HSE06": -13.3, "DD-PBE0": -15.0, "r²SCAN": -22.9, "PBEsol": -6.5}, "core's_part_of_a_in_HSE06_MHz": 25.7, "axial_b_MHz": {"HSE06": -30.3, "DD-PBE0": -31.7, "r²SCAN": -27.2, "PBEsol": -22.0}, "principal_values_in_HSE06_MHz": [-73.8, 17.4, 16.6], "axis_of_b_in_HSE06": "0.09 -0.63 0.77", "quadrupole_coupling_eQVzz/h_MHz": {"HSE06": -12.5, "DD-PBE0": -13.3, "r²SCAN": -10.7, "PBEsol": -7.91}, "η_in_HSE06": 0.18}, {"nucleus": "¹⁷O", "count": 2, "place_Å": "-1.03 1.57 -3.90", "from_the_nearest_atom_with_the_most_spin_Å": 9.35, "neighbours": "3 Al at 1.87 to 1.94 Å", "spin_on_each_atom": {"HSE06": 0.776, "DD-PBE0": 0.814, "r²SCAN": 0.686, "PBEsol": 0.574}, "spin_in_its_sphere_in_HSE06": {"s": 0.012, "p": 0.636}, "isotropic_a_MHz": {"HSE06": -12.0, "DD-PBE0": -13.6, "r²SCAN": -21.7, "PBEsol": -6.1}, "core's_part_of_a_in_HSE06_MHz": 25.3, "axial_b_MHz": {"HSE06": -30.2, "DD-PBE0": -31.5, "r²SCAN": -27.0, "PBEsol": -22.0}, "principal_values_in_HSE06_MHz": [-72.4, 18.2, 18.0], "axis_of_b_in_HSE06": "-0.59 0.80 0.04", "quadrupole_coupling_eQVzz/h_MHz": {"HSE06": -13.1, "DD-PBE0": -13.9, "r²SCAN": -11.2, "PBEsol": -8.47}, "η_in_HSE06": 0.2}, {"nucleus": "¹⁷O", "count": 1, "place_Å": "3.09 -0.10 6.89", "from_the_nearest_atom_with_the_most_spin_Å": 2.41, "neighbours": "4 Al at 1.86 to 2.06 Å", "spin_on_each_atom": {"HSE06": 0.168, "DD-PBE0": 0.146, "r²SCAN": 0.182, "PBEsol": 0.194}, "spin_in_its_sphere_in_HSE06": {"s": 0.005, "p": 0.148}, "isotropic_a_MHz": {"HSE06": -6.71, "DD-PBE0": -7.12, "r²SCAN": -8.32, "PBEsol": -4.28}, "core's_part_of_a_in_HSE06_MHz": 6.08, "axial_b_MHz": {"HSE06": -7.21, "DD-PBE0": -6.42, "r²SCAN": -7.56, "PBEsol": -7.46}, "principal_values_in_HSE06_MHz": [-21.1, 0.6, 0.4], "axis_of_b_in_HSE06": "0.60 -0.17 0.78", "quadrupole_coupling_eQVzz/h_MHz": {"HSE06": -1.23, "DD-PBE0": -0.94, "r²SCAN": -1.34, "PBEsol": -1.33}, "η_in_HSE06": 0.65}, {"nucleus": "¹⁷O", "count": 1, "place_Å": "-0.77 -3.97 -3.87", "from_the_nearest_atom_with_the_most_spin_Å": 9.22, "neighbours": "4 Al at 1.87 to 2.00 Å", "spin_on_each_atom": {"HSE06": 0.146, "DD-PBE0": 0.132, "r²SCAN": 0.153, "PBEsol": 0.16}, "spin_in_its_sphere_in_HSE06": {"s": 0.005, "p": 0.129}, "isotropic_a_MHz": {"HSE06": -7.36, "DD-PBE0": -8.0, "r²SCAN": -8.38, "PBEsol": -4.67}, "core's_part_of_a_in_HSE06_MHz": 5.27, "axial_b_MHz": {"HSE06": -6.33, "DD-PBE0": -5.83, "r²SCAN": -6.47, "PBEsol": -6.34}, "principal_values_in_HSE06_MHz": [-20.0, -1.15, -0.9], "axis_of_b_in_HSE06": "-0.08 0.98 -0.17", "quadrupole_coupling_eQVzz/h_MHz": {"HSE06": 3.24, "DD-PBE0": 3.15, "r²SCAN": 3.11, "PBEsol": 3.01}, "η_in_HSE06": 0.69}, {"nucleus": "¹⁷O", "count": 1, "place_Å": "-3.07 2.65 -3.85", "from_the_nearest_atom_with_the_most_spin_Å": 9.97, "neighbours": "4 Al at 1.87 to 1.99 Å", "spin_on_each_atom": {"HSE06": 0.133, "DD-PBE0": 0.12, "r²SCAN": 0.14, "PBEsol": 0.15}, "spin_in_its_sphere_in_HSE06": {"s": 0.004, "p": 0.117}, "isotropic_a_MHz": {"HSE06": -6.67, "DD-PBE0": -7.26, "r²SCAN": -7.62, "PBEsol": -4.29}, "core's_part_of_a_in_HSE06_MHz": 4.79, "axial_b_MHz": {"HSE06": -5.86, "DD-PBE0": -5.38, "r²SCAN": -6.08, "PBEsol": -6.1}, "principal_values_in_HSE06_MHz": [-18.4, -0.82, -0.8], "axis_of_b_in_HSE06": "0.89 -0.42 -0.16", "quadrupole_coupling_eQVzz/h_MHz": {"HSE06": 3.22, "DD-PBE0": 3.14, "r²SCAN": 3.12, "PBEsol": 3.04}, "η_in_HSE06": 0.62}, {"nucleus": "²⁷Al", "count": 1, "place_Å": "2.44 -1.47 5.69", "from_the_nearest_atom_with_the_most_spin_Å": 1.86, "neighbours": "6 O at 1.83 to 2.01 Å", "spin_on_each_atom": {"HSE06": -0.008, "DD-PBE0": -0.009, "r²SCAN": -0.007, "PBEsol": -0.004}, "spin_in_its_sphere_in_HSE06": {"s": -0.003, "p": -0.005, "d": -0.001}, "isotropic_a_MHz": {"HSE06": -7.2, "DD-PBE0": -7.38, "r²SCAN": -6.43, "PBEsol": -5.49}, "axial_b_MHz": {"HSE06": 0.32, "DD-PBE0": 0.33, "r²SCAN": 0.26, "PBEsol": 0.22}, "principal_values_in_HSE06_MHz": [-7.7, -7.33, -6.57], "axis_of_b_in_HSE06": "0.71 -0.59 0.38", "quadrupole_coupling_eQVzz/h_MHz": {"HSE06": -2.84, "DD-PBE0": -2.96, "r²SCAN": -2.64, "PBEsol": -2.75}, "η_in_HSE06": 0.69}], "agreement_between_methods": {"about": "Each is against HSE06. The overlap is 1 − Σ|s − s′|/Σ(|s| + |s′|) over all atoms, and is 1 where their spins are the same. The counts and the mean are over the shells above that have a principal value of 5 MHz or more in HSE06, and the mean is of the changes' sizes, in the principal value whose axis lies nearest to that of HSE06's largest.", "DD-PBE0": {"overlap_of_the_atoms'_spins": 0.96, "shells_with_the_same_sign_of_a": "6 of 6", "same_strongest_shell": true, "mean_change_in_the_largest_principal_value_percent": 4}, "r²SCAN": {"overlap_of_the_atoms'_spins": 0.92, "shells_with_the_same_sign_of_a": "6 of 6", "same_strongest_shell": true, "mean_change_in_the_largest_principal_value_percent": 8}, "PBEsol": {"overlap_of_the_atoms'_spins": 0.81, "shells_with_the_same_sign_of_a": "6 of 6", "same_strongest_shell": true, "mean_change_in_the_largest_principal_value_percent": 20}}, "host_crystal": {"space_group": "R-3c", "primitive_cell_Å": ["-4.7596 0.0000 0.0000", "2.3798 -4.1219 0.0000", "-2.3798 1.3740 4.3321"], "supercell_matrix": [[-2, -3, -1], [0, 2, -1], [3, 0, -1]], "nearest_image_Å": 12.7}, "run_times": ["a rough start in PBEsol or PBEsol+U, an HSE06 relaxation, and the couplings in HSE06 and then in the three other methods, in VASP (189 atoms): 3,660 s on 16 vCPUs (Intel Xeon).", "a rough start in PBEsol or PBEsol+U and an HSE06 relaxation of the other state, in VASP (189 atoms): 4,059 s on 16 vCPUs (AMD EPYC)."]}